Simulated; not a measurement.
{"formula": "La2MnPt3Si4", "space_group": "P-4m2", "property": "surface energy and work function", "of": {"face": "(0 0 1)", "terminations": ["La, with Pt at 1.28 Å, 2 Si at 2.48 Å, Pt at 3.69 Å, La at 5.00 Å and Si at 6.18 Å beneath it as cut", "Si, with MnPt at 1.39 Å, Si at 2.81 Å and La at 3.99 Å beneath it as cut"]}, "method": {"name": "r²SCAN on a slab", "program": "dft", "known_error": "In our r²SCAN tests on four faces of Fe and Ni, work functions were 0.25 to 1.0 eV too low, and Fe's mean surface energy matched measurement; other magnets' are untested."}, "notes": ["The slab was started in the crystal's magnetic order, and no other was tried at the face.", "The surface stress is rough: in our test on one face of a metal, it went from 0.8 to 1.9 N/m with the mesh and the thickness.", "The moments are sizes, for each element's outermost atoms, however deep those lie. Each is within a sphere whose radius is about 0.4 of its atom's shortest bond, so a change in that bond at the face changes the value by that alone.", "The cut breaks 22.3 La–Si (3.24 Å), 11.1 La–Mn (3.36 Å), 11.1 La–Pt (3.37 Å) and 5.6 Pt–Si (2.50 Å) bonds per nm², for the two new faces together.", "The slab's two sides differ, so its energy and stress are their means, and any pair of numbers is in the order of the terminations.", "The slab is bare and stoichiometric. A learned potential (PET-OMat) chose its cut and starting positions, from which r²SCAN relaxed it, with its middle held. A reconstruction may have been missed, and no other thickness was tried.", "The values leave out spin–orbit coupling.", "The remaining notes are on the crystal's structure and ground state.", "r²SCAN can give a metal moments that are too large, or that the real one lacks, and can choose the wrong order."], "caution": "The crystal's structure or ground state is in some doubt; see the notes after the results.", "structure": {"cell": {"a": 4.238, "c": 10.215}, "sites": [["La", "2g", 0, 0.5, 0.2553], ["Mn", "1a", 0, 0, 0], ["Pt", "1b", 0.5, 0.5, 0], ["Pt", "2g", 0, 0.5, 0.6182], ["Si", "1c", 0.5, 0.5, 0.5], ["Si", "1d", 0, 0, 0.5], ["Si", "2g", 0, 0.5, 0.8627]], "relaxed_in": "r²SCAN", "starting_structure": "a calculated one from the Alexandria database", "slab": {"atoms": 40, "thickness_A": 20.4, "surface_cell": {"a": 4.24, "b": 8.46, "gamma": 90.0}}}, "values": {"mean_surface_energy_J_per_m2": 1.64, "work_function_eV": [2.62, 4.85], "mean_tensile_surface_stress_averaged_over_directions_N_per_m": -0.1, "outer_atoms_move_out_from_slab_middle_A": [{"La": -0.16}, {"Si": -0.35}], "moment_within_spheres_of_topmost_atoms_μB": [{"Mn": 3.64}, {"Mn": 3.21}], "their_moment_within_spheres_in_the_crystal_μB": [{"Mn": 3.63}, {"Mn": 3.63}]}, "ground_state": {"method": "r²SCAN", "program": "dft", "energy_above_hull_meV_per_atom": 0, "magnetic_order": "antiferromagnetic"}, "notes_on_the_results": {"notes": ["Another cut of this face gives 1.64 J/m², as the mean of its two sides.", "The remaining notes are on the crystal's structure and ground state.", "In its magnetic order, a distortion shifts atoms by up to 0.01 Å, which is averaged out in the structure that is given."]}, "run_times": {"this_property": ["The learned potential PET-OMat, first guess at the structure, which DFT may not use (20 atoms): 9 s on 4 vCPUs (AMD EPYC).", "The learned potential PET-OMat, screening and relaxations of candidate slabs, 4 runs: from 48 s (at most 96 atoms, 1 face) to 3.3 min (at most 96 atoms, 9 faces) on 16 vCPUs (AMD EPYC), summing to 6.8 min.", "r²SCAN relaxation in a fixed cell (80 atoms, 16 k-points, spin-polarised, cell with vacuum, 5 steps): 5.6 min on 32 vCPUs (AMD EPYC).", "r²SCAN relaxation in a fixed cell, 3 runs (spin-polarised, cell with vacuum): from 2.2 min (40 atoms, 45 k-points, 4 steps) to 5.8 min (60 atoms, 25 k-points, 6 steps) on 16 vCPUs (AMD EPYC), summing to 13 min.", "r²SCAN single point, 8 runs (spin-polarised): from 79 s (20 atoms, 637 k-points) to 8.4 min (80 atoms, 25 k-points, cell with vacuum) on 16 vCPUs (AMD EPYC), summing to 32 min.", "Together these used 17 vCPU-hours.", "These runs were for 4 cuts of its faces together."]}}